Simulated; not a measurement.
{"formula": "Hf3Co2", "space_group": "Immm", "property": "electric field gradients and quadrupole couplings", "method": {"name": "r²SCAN", "program": "dft", "known_error": "In our tests on 74 crystals, 83 quadrupole couplings of various elements lay typically 10% from the measured ones, and within 25% four times in five, though small ones can be far off."}, "notes": ["The gradients are for atoms at rest. Vzz is the tensor's principal value of largest size. A coupling is the size of eQVzz/h, for the isotope's tabulated quadrupole moment Q (Stone, IAEA, INDC(NDS)-0833, 2021). A site's number counts its element's sites in the structure's order.", "Spin–orbit coupling is left out, which can move the gradients at and beside Hf. In our tests it moved some heavy elements' by next to nothing, and Bi's in Bi₂Se₃ by over half.", "The remaining notes are on the crystal's structure and ground state.", "r²SCAN puts the magnetic metals Cr, Fe and Co too low in energy beside many of their compounds, so one that has been made can seem unstable, most of all where that element is among its competing phases."], "caution": "Some of these results are doubtful; see the notes after them.", "values": {"sites": {"Hf1": {"Vzz_1e21_V_per_m2": 33.4, "asymmetry": 0.17, "isotope": "177Hf", "quadrupole_coupling_size_MHz": 2722, "highest_NQR_line_MHz": 582}, "Hf2": {"Vzz_1e21_V_per_m2": 6.67, "asymmetry": 0.12, "isotope": "177Hf", "quadrupole_coupling_size_MHz": 543, "highest_NQR_line_MHz": 116}, "Co": {"Vzz_1e21_V_per_m2": -1.64, "asymmetry": 0.88, "Vzz_axis": "along a", "isotope": "59Co", "quadrupole_coupling_size_MHz": 16.6, "highest_NQR_line_MHz": 3.27}}}, "structure": {"cell": {"a": 4.01, "b": 5.384, "c": 7.865}, "sites": [["Hf", "2a", 0, 0, 0], ["Hf", "4j", 0.5, 0, 0.2986], ["Co", "4h", 0, 0.2216, 0.5]], "relaxed_in": "r²SCAN", "starting_structure": "a calculated one from the Alexandria database"}, "ground_state": {"method": "r²SCAN", "program": "dft", "energy_above_hull_meV_per_atom": 171, "magnetic_order": "none"}, "notes_on_the_results": {"notes": ["By Löwdin's projections, Co's d orbitals hold 7.90 electrons, and dxy + dx²−y² − (dxz + dyz)/2 − dz² is −0.05, with z along the axis of Vzz. These counts move charge from anions to cations, so they compare only between sites with like neighbours, and to about 0.03 electron. A positive imbalance makes Vzz more positive, but uneven p orbitals, which aren't counted, often outweigh it.", "At Hf1 and Hf2, a coarser mesh of k-points may change the gradient by up to a quarter, or by 0.04 × 10²¹ V/m² where it is small.", "Where the asymmetry is near 1, Vzz's sign and axis say little."]}, "run_times": {"this_property": ["r²SCAN single point with electric field gradients (5 atoms, 4,800 k-points): 25 s on 16 vCPUs (Intel Xeon).", "r²SCAN single point with electric field gradients (5 atoms, 2,048 k-points): 83 s on 4 vCPUs (Intel Xeon).", "r²SCAN single point (5 atoms, 1,152 k-points): 20 s on 4 vCPUs (AMD EPYC).", "Together these used 14 vCPU-minutes."]}}